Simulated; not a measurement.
{"formula": "BaCrPdAs2", "space_group": "I-4m2", "property": "orbital make-up of the electronic states", "method": {"name": "r²SCAN, with Löwdin's projections of the states", "program": "our DFT code", "known_error": "In our tests on 61 crystals, our DFT code and VASP agreed within 0.05 eV on a centre and 1 point on a share nine times in ten, but another choice of orbitals often changes a share by 10 to 60% of itself, and typically moves a centre by 0.1 eV, or by 0.3 for an early metal's d and 0.7 for a metal's p."}, "notes": ["Our DFT code projects the states on free atoms' orbitals, made orthogonal by Löwdin's method, and our own script averages over energy, so counts and shares are approximate.", "A shell's centre is the mean energy of the middle 80% of its filled states, over all its element's atoms, and its marks are the means around their 10% and 90% points. Its count includes its share of the bonds, so a formally empty shell has one too.", "Energies are from the Fermi level, and states are counted down to −12 eV, or −17 for Ba 5p, Cr 3d, As 4s and As 4p. A shell may have gaps between its marks, so its centre is a mean and needn't be a level. Weight in a distant band can pull a mark far out, and the centre too.", "Densities of states are of both spins, and are converged to about 5%, except beside narrow peaks and in dips. Those at the Fermi level are averaged over about 0.1 eV, so beside a steep edge they take in its tail.", "The rest of the states lies in shells that aren't named, such as most elements' outer s, or in no orbital, as between the atoms. Most metals' empty p shells aren't projected on, so their neighbours' counts and shares take in part of that weight.", "The empty d shell of Ba is projected on for the shares, and not for the counts.", "The d shell of Ba is wide enough to take in part of the neighbours' states, so its weight at the Fermi level can be too high.", "These states are calculated without spin–orbit coupling, which would split Ba 5p.", "The remaining notes are on the crystal's structure and ground state.", "r²SCAN can give a metal moments that are too large, or that the real one lacks, and can choose the wrong order."], "caution": "The crystal's structure or ground state is in some doubt; see the notes after the results.", "structure": {"cell": {"a": 4.174, "c": 12.932}, "sites": [["Ba", "2a", 0, 0, 0], ["Cr", "2c", 0, 0.5, 0.25], ["Pd", "2d", 0, 0.5, 0.75], ["As", "4e", 0, 0, 0.3582]], "relaxed_in": "r²SCAN", "starting_structure": "a calculated one, made by putting other elements into a structure from the Materials Project or the Crystallography Open Database and relaxing it with the learned potential PET-OMat"}, "values": {"filled_shells": {"Ba 5p": {"electrons_per_atom": 6.0, "centre_eV": -14.05, "lower_mark_eV": -14.4, "upper_mark_eV": -13.3}, "Cr 3d": {"electrons_per_atom": 5.0, "centre_eV": -2.14, "lower_mark_eV": -4.4, "upper_mark_eV": -0.7}, "Pd 4d": {"electrons_per_atom": 9.3, "centre_eV": -3.52, "lower_mark_eV": -4.9, "upper_mark_eV": -1.4}, "As 4s": {"electrons_per_atom": 1.7, "centre_eV": -11.26, "lower_mark_eV": -12.0, "upper_mark_eV": -7.0}, "As 4p": {"electrons_per_atom": 4.1, "centre_eV": -3.28, "lower_mark_eV": -5.1, "upper_mark_eV": -0.9}}, "states_at_the_fermi_level_per_eV_per_atom": 0.6, "mean_states_per_eV_per_atom_in_ranges_from_the_fermi_level": {"−1.5 to 0 eV": 0.53, "−0.3 to 0 eV": 0.54, "0 to 0.3 eV": 0.53, "0 to 1.5 eV": 0.48}, "shares_at_the_fermi_level_percent": {"Cr 3d": 35, "As 4p": 31, "Pd 4d": 19, "Ba 5d": 8, "As 4s": 1, "the rest": 5}, "states_at_the_fermi_level_per_eV_per_atom_of_its_element": {"Ba 5d": 0.25, "Cr 3d": 1.06, "Pd 4d": 0.58, "As 4s": 0.011, "As 4p": 0.46}}, "ground_state": {"method": "r²SCAN", "program": "our DFT code", "energy_above_hull_meV_per_atom": 0, "magnetic_order": "antiferromagnetic"}, "notes_on_the_results": {"notes": ["Within 1.5 eV of the Fermi level the density of states, per eV and atom and averaged over about 0.1 eV, is highest (1.28) at the lower end of that range. Within 1.5 eV of the Fermi level it is lowest (0.20) at +1.15 eV.", "The remaining notes are on the crystal's structure and ground state.", "Against the structure on which the magnetic orders were first compared, the lowest one's relaxation strains the crystal by up to 2.7%."]}, "run_times": {"this_property": ["Our DFT code, r²SCAN single point with density of states, 2 runs (10 atoms, 243 k-points, 1,280-point k-mesh for the density of states, spin-polarised): 68 to 81 s each on 16 vCPUs (AMD EPYC).", "Of these, the runs added for the analysis of the shells (methods run: r²SCAN) used 18 vCPU-minutes.", "Of these, the runs added for the analysis of the Fermi level (methods run: r²SCAN) used 22 vCPU-minutes.", "A calculation may also rest on runs that weren't added for it."]}}